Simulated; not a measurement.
{"formula": "AlB2", "space_group": "P6/mmm", "property": "Bader charges", "method": {"name": "r²SCAN, with Bader's analysis of the density", "program": "our DFT code", "known_error": "In our tests on over 100 crystals, our DFT code's and VASP's mean charges of an element differed by 0.01 e in the median, and by about 0.3 e at most, in perchlorates, where our DFT code's match a calculation with all the electrons."}, "notes": ["A Bader charge is not an oxidation state: in a salt it's usually smaller, and in an alloy it also counts how the atoms share the space.", "Our own script averages the atoms' charges, and gives any maximum of the density on a bond between two like atoms of a non-metal or metalloid to those atoms.", "Electrons between the atoms, as in an electride, count as an atom's unless the density has a maximum there."], "structure": {"cell": {"a": 2.993, "c": 3.269}, "sites": [["Al", "1a", 0, 0, 0], ["B", "2d", "1/3", "2/3", 0.5]], "relaxed_in": "r²SCAN", "starting_structure": "a calculated one from the Materials Project"}, "values": {"mean_charges_e": {"Al": 2.32, "B": -1.16}, "mean_basin_volumes_Å3": {"Al": 4.3, "B": 10.5}}, "ground_state": {"method": "r²SCAN", "program": "our DFT code", "energy_above_hull_meV_per_atom": 18, "magnetic_order": "none"}, "run_times": {"this_property": ["Our DFT code, r²SCAN single point with Bader charges (3 atoms, 9,680 k-points): 8 s on 4 vCPUs (AMD EPYC)."]}}